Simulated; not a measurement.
{"formula": "K2Sn2S3", "space_group": "I2_13", "property": "band gap", "method": {"name": "HSE06, without phonons or spin–orbit coupling, but for the values that name the coupling", "program": "dft", "known_error": "In our tests on 150 semiconductors to which it gave 1 to 4 eV, HSE06 missed the measured gap by 0.3 eV on average, and was up to about 1 eV too narrow in ionic ones."}, "notes": ["HSE06's band edges were sought on its k-mesh, at points where the ground state's bands lie at or near their edges, and where its own levels pointed to a narrower gap. So a place that symmetry doesn't fix is usually taken from those bands, and is only rough.", "The change that spin–orbit coupling makes to the gap is from HSE06 made self-consistent with it.", "In our tests on 16 gaps under 4 eV, HSE06 with the coupling was 0.2 eV narrower than measured on average, and it can be 1 eV narrower in an ionic crystal.", "Coordinates of k are in the reciprocal axes of the conventional cell."], "values": {"band_gap_eV": 1.54, "gap_type": "indirect", "valence_top_at": "H", "conduction_bottom_at": "near k = (0.6, 0, 0)", "least_direct_gap_eV": 1.6, "least_direct_gap_at": "near k = (0.96, 0, 0)", "band_gap_with_spin_orbit_eV": 1.37, "gap_type_with_spin_orbit": "direct, or nearly so", "least_direct_gap_with_spin_orbit_eV": 1.37}, "structure": {"cell": {"a": 9.565}, "sites": [["K", "8a", 0.0366, 0.0366, 0.0366], ["Sn", "8a", 0.2628, 0.2628, 0.2628], ["S", "12b", 0.3142, 0, 0.25]], "relaxed_in": "r²SCAN+rVV10", "starting_structure": "a calculated one, made by putting other elements into a structure from the Materials Project or the Crystallography Open Database and relaxing it with the learned potential PET-OMat"}, "ground_state": {"method": "r²SCAN+rVV10", "program": "dft", "energy_above_hull_meV_per_atom": 46, "band_gap_eV": 1.21, "band_gap_with_spin_orbit_eV": 1.05, "magnetic_order": "none"}, "notes_on_the_results": {"notes": ["At their nearest, the two edges' k-points lie 0.26 Å⁻¹ apart."]}, "run_times": {"this_property": ["HSE06 single point with band energies, 2 runs (14 atoms): 28 s (2×2×2 k-mesh, bands at 3 k-points) and 61 s (32 k-points, bands at 2 k-points) on 16 vCPUs (AMD EPYC).", "HSE06+SOC single point with band energies (14 atoms, 2×2×2 k-mesh, bands at 3 k-points): 2.9 min on 16 vCPUs (AMD EPYC).", "Together these used 70 vCPU-minutes."]}}